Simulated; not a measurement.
{"formula": "Mn2O3F", "space_group": "Imma", "property": "magnetic ordering temperature, exchange couplings and magnons", "method": {"name": "r²SCAN+U (U = 1.7 eV on Mn) fit to collinear orders' energies, with a classical Monte Carlo", "program": "The DFT code and UppASD 6.0.2", "known_error": "On oxides and fluorides with a U it was mostly too low, and came within a quarter of the measured ordering temperature for 7 of 9 in our first test but only 1 of 11 in a second, where it gave 0.1 to 2 times the measured one, and it was far too high for a ferromagnetic iodide."}, "notes": ["The couplings are from the energies of collinear orders, with the relaxed crystal held. 26 runs were made, in cells of up to 24 atoms. The k-meshes have 96 to 192 points.", "The Curie–Weiss temperature is much rougher than an ordering temperature, and can have the wrong sign where couplings compete.", "A coupling's neighbours are the number of such pairs that an atom of its first site has, on average.", "With a U the couplings and magnons may still be too strong. Classical spins order too low, which can hide that in the temperature.", "An element's sites are numbered as they come in the structure.", "The remaining notes are on the crystal's structure and ground state.", "In our tests on oxides, the gap in r²SCAN with a U missed measured ones by 0.5 eV on average, and was about as often too wide as too narrow.", "r²SCAN+U can choose the wrong magnetic order, or give one to a crystal that really has none."], "caution": "Some of these results are doubtful; see the notes after them.", "values": {"curie_temperature_K": 98, "mean_field_temperature_K": 133, "curie_weiss_temperature_K": 133, "model_keeps_the_order": true, "magnon_bandwidth_meV": 31, "spin_wave_stiffness_meV_Å2": 37, "exchange_stiffness_pJ_per_m": 1.8, "mean_spins_with_what_they_induce_μB": {"Mn1": 4.0, "Mn2": 3.0}, "chief_couplings": [{"pair": "Mn1–Mn1", "distance_Å": 2.96, "neighbours": 2, "J_meV": 8.4}, {"pair": "Mn1–Mn1", "distance_Å": 4.5, "neighbours": 4, "J_meV": 0.8}, {"pair": "Mn1–Mn2", "distance_Å": 3.41, "neighbours": 2, "J_meV": 3.2}, {"pair": "Mn1–Mn2", "distance_Å": 3.46, "neighbours": 4, "J_meV": 0.8}, {"pair": "Mn1–Mn2", "distance_Å": 3.72, "neighbours": 2, "J_meV": 5.2}, {"pair": "Mn1–Mn2", "distance_Å": 5.43, "neighbours": 4, "J_meV": 0.38}, {"pair": "Mn2–Mn2", "distance_Å": 4.27, "neighbours": 2, "J_meV": 1.2}]}, "structure": {"cell": {"a": 5.922, "b": 6.241, "c": 6.485}, "sites": [["Mn", "4c", 0.25, 0.25, 0.25], ["Mn", "4e", 0, 0.25, 0.7243], ["O", "4e", 0, 0.25, 0.4367], ["O", "8g", 0.25, 0.558, 0.25], ["F", "4e", 0, 0.25, 0.0233]], "relaxed_in": "r²SCAN+U (U = 1.7 eV on Mn)", "starting_structure": "a calculated one from the Materials Project"}, "ground_state": {"method": "r²SCAN+U", "program": "dft", "energy_above_hull_meV_per_atom": 35, "magnetic_order": "ferromagnetic"}, "notes_on_the_results": {"notes": ["They are fitted to E = −Σ J e·e over pairs of unit vectors, so a positive J favours parallel spins. There are 16 couplings, out to 5.9 Å, which take in those of longer bonds. Of the couplings, 9 are too small to tell from none, and taken as none. The fit misses the energies by 0.64 meV per spin, where those energies span 22 meV per spin. With only 7 of the couplings it misses by 0.73, so the others may be standing in for something else, and the results are rough.", "All of one atom's couplings add up to: Mn1 +41.6, Mn2 +24.1 meV.", "In the model this order is stable against every small turn, so no spiral, canting or other order lies lower.", "The magnons are from linear spin-wave theory without anisotropy. Their stiffness is the geometric mean of three principal values that run from 21 to 59 meV Å².", "With the same couplings, quantum spins that all had one S would have mean-field and Curie–Weiss temperatures (S + 1)/S times as large as these classical ones. But the model's moments differ in size, and if the real spins do too, no such factor holds.", "The remaining notes are on the crystal's structure and ground state.", "The gap depends on the magnetic order: on the k-points of the final runs in r²SCAN+U, an order with opposed spins at +5.6 meV per Mn has a gap about 0.4 eV wider than the given order's."]}, "run_times": {"this_property": ["r²SCAN+U single point, 5 runs (12 atoms, 192 k-points, spin-polarised): 20 to 43 s each on 4 vCPUs (Intel Xeon), summing to 2.5 min.", "r²SCAN+U single point, 21 runs (24 atoms, 96 k-points, spin-polarised): 9 to 39 s each on 16 vCPUs, summing to 6.6 min.", "UppASD, classical Heisenberg Monte Carlo temperature scan with the model's ground state and spin waves (4 spins and 32 couplings per cell, supercells of some thousands of spins): 16 s on 16 vCPUs (Intel Xeon).", "Together these used 2.0 vCPU-hours."]}}